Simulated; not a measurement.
{"formula": "TiNiP", "space_group": "P2_1/m", "property": "Bader charges", "method": {"name": "r²SCAN, with Bader's analysis of the density", "program": "our DFT code", "known_error": "In our tests on over 100 crystals, our DFT code's and VASP's mean charges of an element differed by 0.01 e in the median, and by about 0.3 e at most, in perchlorates, where our DFT code's match a calculation with all the electrons."}, "notes": ["Sites are numbered by element in the order of the structure's list, and are given only where an element's atoms differ by 0.05 e or more.", "A Bader charge is not an oxidation state: in a salt it's usually smaller, and in an alloy it also counts how the atoms share the space.", "Our own script averages the atoms' charges, and gives any maximum of the density on a bond between two like atoms of a non-metal or metalloid to those atoms.", "Electrons between the atoms, as in an electride, count as an atom's unless the density has a maximum there."], "caution": "The crystal's structure or ground state is in some doubt; see the notes after the results.", "structure": {"cell": {"a": 6.033, "b": 3.554, "c": 10.361, "beta": 90.57}, "sites": [["Ti", "2e", 0.0265, 0.25, 0.1158], ["Ti", "2e", 0.1533, 0.25, 0.4216], ["Ti", "2e", 0.5305, 0.25, 0.2097], ["Ni", "2e", 0.1302, 0.25, 0.703], ["Ni", "2e", 0.5095, 0.25, 0.587], ["Ni", "2e", 0.648, 0.25, 0.956], ["P", "2e", 0.2673, 0.25, 0.9165], ["P", "2e", 0.7386, 0.25, 0.412], ["P", "2e", 0.7677, 0.25, 0.7483]], "relaxed_in": "r²SCAN", "starting_structure": "a calculated one from the Alexandria database"}, "values": {"mean_charges_e": {"Ti": 1.43, "Ni": -0.17, "P": -1.26}, "charges_of_unlike_sites_e": {"Ti1": 1.39, "Ti2": 1.44, "Ti3": 1.45, "Ni1": -0.19, "Ni2": -0.14, "Ni3": -0.2, "P1": -1.29, "P2": -1.15, "P3": -1.33}, "mean_basin_volumes_Å3": {"Ti": 9.5, "Ni": 11.3, "P": 16.3}}, "ground_state": {"method": "r²SCAN", "program": "our DFT code", "energy_above_hull_meV_per_atom": 22, "magnetic_order": "none"}, "notes_on_the_results": {"notes": ["The remaining notes are on the crystal's structure and ground state.", "The crystal lies 22 meV per atom above another structure of this formula, one from the Materials Project in space group Pnma."]}, "run_times": {"this_property": ["Our DFT code, r²SCAN single point with Bader charges (18 atoms, 392 k-points): 70 s on 16 vCPUs (Intel Xeon)."]}}